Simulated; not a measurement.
{"formula": "Pb3(PO4)2", "space_group": "C2/c", "property": "electric field gradients and quadrupole couplings", "method": {"name": "r²SCAN", "program": "dft", "known_error": "In our tests on 74 crystals, 83 quadrupole couplings of various elements lay typically 10% from the measured ones, and within 25% four times in five, though small ones can be far off."}, "notes": ["The gradients are for atoms at rest. Vzz is the tensor's principal value of largest size. A coupling is the size of eQVzz/h, for the isotope's tabulated quadrupole moment Q (Stone, IAEA, INDC(NDS)-0833, 2021). A site's number counts its element's sites in the structure's order.", "Spin–orbit coupling is left out, which can move the gradients at and beside Pb. In our tests it moved some heavy elements' by next to nothing, and Bi's in Bi₂Se₃ by over half.", "We haven't compared a gradient at Pb1 and Pb2 with measurement, so the known error doesn't cover it.", "The remaining notes are on the crystal's structure and ground state.", "The gap in r²SCAN is typically 20 to 30% too narrow, by our tests.", "With spin–orbit coupling a gap in r²SCAN is usually too narrow, so it needn't be nearer the real one than the gap without."], "structure": {"cell": {"a": 11.008, "b": 8.802, "c": 8.897, "beta": 113.11}, "sites": [["Pb", "4e", 0, 0.0869, 0.25], ["Pb", "8f", 0.1474, 0.4538, 0.9389], ["P", "8f", 0.2133, 0.2017, 0.6994], ["O", "8f", 0.134, 0.3022, 0.2374], ["O", "8f", 0.1589, 0.0817, 0.5612], ["O", "8f", 0.1579, 0.3609, 0.6429], ["O", "8f", 0.1734, 0.157, 0.8429]], "relaxed_in": "r²SCAN", "starting_structure": "a measured one from the Crystallography Open Database"}, "values": {"sites": {"Pb1": {"Vzz_1e21_V_per_m2": 15.2, "asymmetry": 0.76}, "Pb2": {"Vzz_1e21_V_per_m2": -21.7, "asymmetry": 0.26}, "P": {"Vzz_1e21_V_per_m2": -0.84, "asymmetry": 0.35}, "O1": {"Vzz_1e21_V_per_m2": 7.59, "asymmetry": 0.23, "Vzz_axis": "towards a neighbouring P", "isotope": "17O", "quadrupole_coupling_size_MHz": 4.7, "highest_NQR_line_MHz": 1.39}, "O2": {"Vzz_1e21_V_per_m2": 7.56, "asymmetry": 0.46, "Vzz_axis": "towards a neighbouring P", "isotope": "17O", "quadrupole_coupling_size_MHz": 4.68, "highest_NQR_line_MHz": 1.35}, "O3": {"Vzz_1e21_V_per_m2": 8.27, "asymmetry": 0.24, "Vzz_axis": "towards a neighbouring P", "isotope": "17O", "quadrupole_coupling_size_MHz": 5.12, "highest_NQR_line_MHz": 1.52}, "O4": {"Vzz_1e21_V_per_m2": 7.42, "asymmetry": 0.21, "Vzz_axis": "towards a neighbouring P", "isotope": "17O", "quadrupole_coupling_size_MHz": 4.59, "highest_NQR_line_MHz": 1.36}}}, "ground_state": {"method": "r²SCAN", "program": "dft", "energy_above_hull_meV_per_atom": 0, "magnetic_order": "none"}, "notes_on_the_results": {"notes": ["By Löwdin's projections, O1's p orbital along the axis of Vzz holds 1.56 electrons, and the two across it 1.76 each on average; O2's p orbital along the axis of Vzz holds 1.55 electrons, and the two across it 1.76 each on average; O3's p orbital along the axis of Vzz holds 1.55 electrons, and the two across it 1.77 each on average. These counts move charge from anions to cations, so they compare only between sites with like neighbours, and to about 0.03 electron. In our tests such counts followed large changes of a gradient, but not always those of about 10%."]}, "run_times": {"this_property": ["r²SCAN single point with electric field gradients (26 atoms, 147 k-points): 15 s on 16 vCPUs (AMD EPYC).", "r²SCAN single point (26 atoms, 147 k-points): 24 s on 16 vCPUs (AMD EPYC).", "Together these used 10 vCPU-minutes."]}}